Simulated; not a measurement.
{"formula": "ZrS2", "space_group": "P-3m1", "property": "relaxed structure and ground state", "method": {"name": "r²SCAN", "program": "dft", "in_general": "The crystal is relaxed with density functional theory in a plane-wave PAW code, using r²SCAN, a meta-GGA functional, with spin. DFT starts from a learned potential's guess (PET-MAD or PET-OMat) where that lies near the starting structure, and from the starting structure too where the guess goes far. A few collinear magnetic orders are tried wherever a moment survives, and the relaxation keeps the starting symmetry unless such an order lowers it. All this is at 0 K, for perfectly ordered crystals, without zero-point energy, spin–orbit coupling, a Hubbard U or long-range dispersion forces."}, "structure": {"cell": {"a": 3.691, "c": 6.098}, "sites": [["Zr", "1a", 0, 0, 0], ["S", "2d", "1/3", "2/3", 0.2356]], "relaxed_in": "r²SCAN", "starting_structure": "a calculated one from the Materials Project", "before_relaxation": {"space_group": "P-3m1", "cell": {"a": 3.691, "c": 6.041}, "sites": [["Zr", "1a", 0, 0, 0], ["S", "2d", "1/3", "2/3", 0.2379]]}}, "values": {"volume_Å3_per_atom": 23.99, "density_g_per_cm3": 3.58, "formation_energy_eV_per_atom": -1.793, "cohesive_energy_eV_per_atom": 5.66, "band_gap_eV": 1.37, "least_direct_gap_eV": 2.0, "magnetic_order": "none"}, "notes_on_the_results": {"notes": ["Relaxed ZrS₂: space group P-3m1, 3 atoms in the primitive cell, 23.99 Å³ per atom, 3.58 g/cm³", "Neighbours: Zr has 6 S at 2.57 Å [ZrS₆ octahedron]. S has 3 Zr at 2.57 Å. The shortest Zr–Zr distance is 3.69 Å.", "The strongest bonds, judged by their lengths, form layers, and the shortest contact between those is S–S at 3.87 Å.", "Formation energy: −1.793 eV per atom, from ω-Zr (space group P6/mmm, lower in r²SCAN than its usual form) and orthorhombic S₈ (space group Fddd).", "Cohesive energy: 5.66 eV per atom, from free atoms. The elements' own are Zr 5.69, S 2.95. The calculated values leave out spin–orbit coupling, which lowers the cohesive energy of this crystal by 0.05 eV per atom, to 5.61. That estimate has only the changes in the elements' own cohesive energies.", "Magnetism: no moments survive from a start with parallel spins.", "Band gap (r²SCAN): 1.37 eV, indirect, from a point near k = (0.08, 0.08, 0) to L. The least direct gap is 2.00 eV, at Γ. Here k is in the reciprocal axes of the conventional cell."]}, "run_times": {"this_calculation": ["r²SCAN single point (3 atoms, 144 k-points, spin-polarised): 3 s on 4 vCPUs (Intel Xeon).", "r²SCAN relaxation, 2 runs (3 atoms, 6 steps): 5 s (144 k-points) and 12 s (600 k-points) on 4 vCPUs (Intel Xeon).", "r²SCAN single point with band energies, 3 runs (3 atoms, 144 k-points): from 2 s (bands at 52 k-points) to 4 s (bands at 126 k-points) on 4 vCPUs (Intel Xeon), summing to 8 s.", "Together these used 1.9 vCPU-minutes."]}}